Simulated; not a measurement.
{"formula": "La4Ir2In5", "space_group": "P2/m", "property": "electric field gradients and quadrupole couplings", "method": {"name": "r²SCAN", "program": "dft", "known_error": "These runs use's own PAW data, which differ from the ground state's."}, "notes": ["The gradients are for atoms at rest. Vzz is the tensor's principal value of largest size. A coupling is the size of eQVzz/h, for the isotope's tabulated quadrupole moment Q (Stone, IAEA, INDC(NDS)-0833, 2021). A site's number counts its element's sites in the structure's order.", "Spin–orbit coupling is left out, which can move the gradients at and beside Ir and In. In our tests it moved some heavy elements' by next to nothing, and Bi's in Bi₂Se₃ by over half."], "caution": "Some of these results are doubtful; see the notes after them.", "values": {"sites": {"La1": {"Vzz_1e21_V_per_m2": -3.45, "asymmetry": 0.71, "isotope": "139La", "quadrupole_coupling_size_MHz": 17.2, "highest_NQR_line_MHz": 3.48}, "La2": {"Vzz_1e21_V_per_m2": 2.04, "asymmetry": 0.94, "isotope": "139La", "quadrupole_coupling_size_MHz": 10.2, "highest_NQR_line_MHz": 1.97}, "Ir": {"Vzz_1e21_V_per_m2": 36.3, "asymmetry": 0.7, "Vzz_axis": "along b", "isotope": "191Ir", "quadrupole_coupling_size_MHz": 716, "highest_NQR_line_MHz": 386}, "In1": {"Vzz_1e21_V_per_m2": -17.4, "asymmetry": 0.66, "isotope": "115In", "quadrupole_coupling_size_MHz": 326, "highest_NQR_line_MHz": 52.3}, "In2": {"Vzz_1e21_V_per_m2": -11.7, "asymmetry": 0.23, "isotope": "115In", "quadrupole_coupling_size_MHz": 218, "highest_NQR_line_MHz": 36.1}, "In3": {"Vzz_1e21_V_per_m2": -9.25, "asymmetry": 0.28, "isotope": "115In", "quadrupole_coupling_size_MHz": 173, "highest_NQR_line_MHz": 28.6}}}, "structure": {"cell": {"a": 7.912, "b": 3.881, "c": 9.828, "beta": 93.77}, "sites": [["La", "2m", 0.2792, 0, 0.5535], ["La", "2m", 0.3303, 0, 0.1498], ["Ir", "2n", 0.4191, 0.5, 0.3556], ["In", "1b", 0, 0.5, 0], ["In", "2n", 0.0473, 0.5, 0.318], ["In", "2n", 0.3157, 0.5, 0.8444]], "relaxed_in": "r²SCAN", "starting_structure": "a calculated one from the Alexandria database"}, "ground_state": {"method": "r²SCAN", "program": "dft", "energy_above_hull_meV_per_atom": 71, "magnetic_order": "none"}, "notes_on_the_results": {"notes": ["By Löwdin's projections in the DFT code, Ir's d orbitals hold 8.12 electrons, and dxy + dx²−y² − (dxz + dyz)/2 − dz² is −0.02, with z along the axis of Vzz. These counts move charge from anions to cations, so they compare only between sites with like neighbours, and to about 0.03 electron. A positive imbalance makes Vzz more positive, but uneven p orbitals, which aren't counted, often outweigh it.", "The gradient at Ir is less sure than the known error says.", "At La1, La2, In1, In2 and In3, a coarser mesh of k-points may change the gradient by up to a quarter, or by 0.04 × 10²¹ V/m² where it is small.", "Where the asymmetry is near 1, Vzz's sign and axis say little."]}, "run_times": {"this_property": ["r²SCAN single point with electric field gradients (11 atoms, 624 k-points): 1.8 min on 4 vCPUs (Intel Xeon).", "r²SCAN single point with electric field gradients on a coarser k-mesh as a check (11 atoms, 300 k-points): 80 s on 4 vCPUs (Intel Xeon).", "r²SCAN single point (11 atoms, 300 k-points): 21 s on 16 vCPUs (AMD EPYC).", "Together these used 18 vCPU-minutes."]}}